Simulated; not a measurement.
{"formula": "EuB2O4", "space_group": "Pbcn", "property": "dielectric response", "method": {"name": "r²SCAN finite displacements for the vibrations and the Born charges, by forces and Berry phases, and HSE06 perturbation theory for the electronic permittivity, at 0 K, in its magnetic order", "program": "dft", "known_error": "In our tests of this method on magnetic insulators in which HSE06 gave a value, most of them with a U, the electronic permittivity was typically 5% from the measured one (12 crystals, whose mean errors reached 10%), and the static one typically 7% (15, many measured at room temperature, whose mean errors reached 21%)."}, "notes": ["Perturbation theory here doesn't take r²SCAN with spin, so the electronic permittivity is HSE06's, on the same structure. In our tests HSE06's electronic permittivity was 5% below the measured one in MnO, but 20 and 51% above it in two compounds of Eu.", "The indices and the reflectance, at normal incidence, hold well below the gap and above the vibrations, and the polarisability is by Clausius and Mossotti's relation. A single permittivity is a mean over directions, and the single index and the reflectance follow from the mean electronic permittivity. The principal indices are listed lowest first, and the birefringence is their spread.", "Tensors have x along a and y in the plane of a and b, and a Born tensor is that of the atom at its site's listed position, with a row for each direction of the field. An element's sites are numbered in the structure's order.", "The listed frequencies are harmonic, at Γ and transverse, with each degenerate set given once. Stability away from Γ wasn't calculated.", "The remaining notes are on the crystal's structure and ground state.", "r²SCAN can make the volume of a compound of divalent Eu 5% too small.", "r²SCAN puts europium's filled 4f states too high, so the real gap may be much wider than r²SCAN's.", "r²SCAN can choose the wrong magnetic order, or give one to a crystal that really has none."], "caution": "Some of these results are doubtful; see the notes after them.", "structure": {"cell": {"a": 12.044, "b": 4.34, "c": 6.533}, "sites": [["Eu", "4c", 0, 0.2373, 0.25], ["B", "8d", 0.1944, 0.3281, 0.6271], ["O", "8d", 0.0911, 0.2329, 0.5949], ["O", "8d", 0.2111, 0.3525, 0.1479]], "relaxed_in": "r²SCAN", "starting_structure": "a measured one from the Crystallography Open Database"}, "values": {"static_permittivity": 7.33, "electronic_permittivity": 2.86, "ionic_permittivity": 4.47, "refractive_index": 1.69, "principal_refractive_indices": [1.616, 1.712, 1.744], "birefringence": 0.128, "reflectance_below_the_gap": 0.066, "electronic_polarisability_Å3_per_formula_unit": 7.8, "static_permittivity_tensor": [[6.87, 0, 0], [0, 8.48, 0], [0, 0, 6.64]], "electronic_permittivity_tensor": [[3.04, 0, 0], [0, 2.93, 0], [0, 0, 2.61]], "born_charges_e": [{"site": "Eu", "mean": 2.54, "tensor": [[2.49, 0, -0.05], [0, 2.54, 0], [-0.19, 0, 2.6]]}, {"site": "B", "mean": 2.27, "tensor": [[3.17, 0.16, 0.34], [-0.24, 2.81, 0.12], [0.32, 0.11, 0.82]]}, {"site": "O1", "mean": -1.8, "tensor": [[-2.3, -0.35, -0.23], [-0.24, -1.67, 0], [-0.14, 0, -1.44]]}, {"site": "O2", "mean": -1.74, "tensor": [[-2.12, 0.8, 0.14], [0.71, -2.41, 0.1], [0.16, 0.08, -0.69]]}], "infrared_active_frequencies_cm-1": [40, 87, 93, 119, 134, 139, 154, 172, 199, 211, 285, 305, 309, 378, 627, 632, 656, 664, 691, 709, 718, 748, 1081, 1154, 1155, 1182, 1394, 1442, 1465], "permittivity_that_each_adds": [0.0, 0.12, 0.17, 0.31, 1.15, 0.09, 0.03, 0.74, 0.64, 0.2, 0.02, 0.02, 0.11, 0.0, 0.07, 0.0, 0.0, 0.09, 0.05, 0.0, 0.03, 0.01, 0.0, 0.31, 0.0, 0.0, 0.3, 0.01, 0.0], "other_optical_frequencies_cm-1": [63, 63, 67, 74, 90, 92, 98, 119, 128, 141, 145, 146, 149, 159, 179, 186, 194, 201, 215, 255, 259, 288, 308, 314, 366, 375, 385, 630, 631, 657, 657, 659, 665, 691, 704, 706, 712, 720, 745, 1082, 1084, 1084, 1154, 1155, 1177, 1184, 1185, 1392, 1406, 1435, 1472, 1574], "highest_polar_longitudinal_frequency_cm-1": 1591}, "ground_state": {"method": "r²SCAN", "program": "dft", "energy_above_hull_meV_per_atom": 11, "magnetic_order": "ferromagnetic", "kind_of_order_is_decided_in_this_method": false}, "notes_on_the_results": {"notes": ["Of the 4.47 that the ions add to the mean permittivity, 1.15 comes from the vibration at 134 cm⁻¹ (kinetic energy 50% O, 33% Eu and 17% B), 0.74 from that at 172 cm⁻¹ (62% O, 28% Eu and 10% B) and 0.64 from that at 199 cm⁻¹ (84% O). The lowest vibration that adds 0.1 or more is at 87 cm⁻¹ (76% O and 21% B), and adds 0.12. The polar vibrations' mean frequency, weighted by what each adds and taken over inverse squares, is 160 cm⁻¹.", "The lowest optical vibration's kinetic energy is 83% Eu and 16% O, and the highest one's 70% B and 30% O.", "Where the gap without exact exchange is narrow or closed, as it is here, HSE06's electronic permittivity can be far off.", "The structure's symmetry forbids piezoelectricity.", "For comparison, the crystal was relaxed again and calculated wholly in PBEsol, with a U of 8.8 eV on Eu. Its volume there is 0.5% larger. Its gap on the k-mesh is then 3.59 eV. That gives a mean electronic permittivity of 3.02 and a static one of 7.58, with the lowest vibration at 40 cm⁻¹. That relaxation, and any run in PBEsol with phonons or Berry phases, count in this record's times, but not in its values.", "The remaining notes are on the crystal's structure and ground state.", "Going by its formulas, the lowest mixture of competing phases holds more trivalent Eu than the crystal does. r²SCAN binds that ion too weakly, and so puts the crystal too low against that mixture.", "The magnetic order is undecided, since the lowest states are too close to rank with confidence.", "The gap depends on the order: in r²SCAN and on the same k-points, another state, with opposed spins and no net moment, has a gap that is 0.09 eV wider."]}, "run_times": {"this_property": ["r²SCAN finite-difference Γ-point phonons with their ground state (28 atoms, 126 k-points, spin-polarised): 15 min on 16 vCPUs (AMD EPYC).", "r²SCAN single point with Berry-phase polarisation, 22 runs (28 atoms, 162 k-points, spin-polarised): 19 to 91 s each on 16 vCPUs (AMD EPYC), summing to 23 min.", "HSE06 single point (28 atoms, 24 k-points, spin-polarised): 58 s on 16 vCPUs (AMD EPYC).", "HSE06 DFPT permittivity and Born charges with their ground state (28 atoms, 24 k-points, further k-points of its own for the field's response, spin-polarised): 8.8 min on 32 vCPUs (Intel Xeon).", "PBEsol+U single point, 2 runs (28 atoms, spin-polarised): 12 s (24 k-points) and 1.7 min (126 k-points) on 4 vCPUs.", "PBEsol+U relaxation (28 atoms, 24 k-points, spin-polarised, 6 steps): 36 s on 4 vCPUs (Intel Xeon 6975P-C).", "PBEsol+U single point with band energies, 2 runs (28 atoms, 126 k-points, spin-polarised): 32 s (bands at 14 k-points) and 3.3 min (bands at 69 k-points) on 4 vCPUs (Intel Xeon).", "PBEsol+U DFPT Γ-point phonons, permittivity and Born charges with their ground state (28 atoms, 24 k-points, further k-points of its own for the field's response, spin-polarised): 95 s on 16 vCPUs (AMD EPYC).", "Together these used 16 vCPU-hours."]}}